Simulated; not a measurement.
{"formula": "InGaAs2", "space_group": "I-42d", "property": "lattice thermal conductivity", "of": {"temperature_K": 600}, "method": {"name": "the phonons' Boltzmann equation with three-phonon, four-phonon and isotope scattering, and wave-like tunnelling between branches, on forces from r²SCAN+rVV10", "program": "The DFT code, phono3py 4.13 and FourPhonon 1.3, with our own scripts for the force constants", "known_error": "In our test of r²SCAN near 300 K on 44 crystals that are bonded in three dimensions, it lay typically 13% above single crystals' measured values and 50% above polycrystals', and one in ten was off by a factor of 2."}, "notes": ["In and Ga are ordered here on sites with like surroundings, over which a real sample may mix them at random. The conductivity is the ordered model's. Scattering by disorder is left out, so the disordered alloy's may be several times lower, above all where it mixes unlike masses.", "The conductivity is a mean over directions, for the perfect lattice as it is at 0 K, whether or not that survives to this temperature.", "The force constants were fitted to the forces in 140 randomly displaced supercells, with Born charges found by perturbation theory with r²SCAN.", "The strongest bonds set the cubic forces' share, which says little of a loosely held atom.", "The carriers' medians are weighted by the heat that each mode carries, and that of the free path needn't be the product of the other two. These medians follow whichever modes still carry the heat, so more scattering can raise them.", "Branches are counted from the lowest at each wavevector.", "The phonons' mesh has 1,210 wavevectors, and a listed mode's share of the heat is that of all its equivalent wavevectors together. The modes nearest Γ also stand for the longer waves that the mesh misses, so their shares, and those of the lowest frequencies, depend on the mesh. The four-phonon rates are sampled at random, so the lifetime and share of a mode that is scattered mostly that way can be far off.", "Tunnelling between branches is in the conductivity, and is left out of the shares of the heat and of the medians. Tunnelling isn't calculated again for any figure in grains, with one isotope or without four-phonon scattering.", "The grains' walls are taken to scatter every phonon.", "Wavevectors q are in the reciprocal axes of the conventional cell."], "caution": "The crystal's structure or ground state is in some doubt; see the notes after the results.", "values": {"conductivity_W_per_m_K": 7.4, "conductivity_by_axis_W_per_m_K": {"a": 7.7, "b": 7.7, "c": 6.9}, "isotopically_pure_conductivity_W_per_m_K": 7.4, "conductivity_in_100_nm_grains_W_per_m_K": 3.7, "lattice_thermal_diffusivity_mm2_per_s": 4.6, "isochoric_heat_capacity_MJ_per_m3_K": 1.62, "heat_carriers": {"median_free_path_nm": 120, "median_speed_km_per_s": 2.4, "median_lifetime_ps": 46, "percent_of_heat_capacity_that_carries_half_the_heat": 0.71}, "frequency_below_which_heat_is_carried_cm-1": {"50%": 38, "90%": 104}, "percent_of_heat_by_frequency_cm-1": {"0 to 20": 12, "20 to 40": 41, "40 to 60": 23, "60 to 80": 7, "80 to 100": 5, "100 to 120": 5, "120 to 140": 2, "over 140": 4}, "percent_of_heat_by_branch": {"1": 29, "2": 24, "3": 23, "4": 2, "5": 3, "6": 2, "7 to 24": 17}, "modes_that_carry_the_most_heat": [{"branch": 3, "at": "q = (1/11, 0, 0)", "equivalent_wavevectors": 4, "frequency_cm-1": 22, "speed_km_per_s": 4.3, "lifetime_ps": 180, "percent_of_heat": 5.5}, {"branch": 3, "at": "q = (1/11, 0, 1/5)", "equivalent_wavevectors": 8, "frequency_cm-1": 35, "speed_km_per_s": 4.4, "lifetime_ps": 69, "percent_of_heat": 4.1}, {"branch": 1, "at": "q = (1/11, 0, 0)", "equivalent_wavevectors": 4, "frequency_cm-1": 14, "speed_km_per_s": 2.7, "lifetime_ps": 260, "percent_of_heat": 3.2}, {"branch": 1, "at": "q = (1/11, 0, 1/5)", "equivalent_wavevectors": 8, "frequency_cm-1": 16, "speed_km_per_s": 2.0, "lifetime_ps": 200, "percent_of_heat": 2.5}, {"branch": 3, "at": "q = (1/11, 1/11, 0)", "equivalent_wavevectors": 4, "frequency_cm-1": 34, "speed_km_per_s": 4.5, "lifetime_ps": 84, "percent_of_heat": 2.5}, {"branch": 2, "at": "q = (1/11, 0, 1/5)", "equivalent_wavevectors": 8, "frequency_cm-1": 22, "speed_km_per_s": 2.8, "lifetime_ps": 98, "percent_of_heat": 2.4}, {"branch": 3, "at": "q = (0, 0, 1/5)", "equivalent_wavevectors": 2, "frequency_cm-1": 24, "speed_km_per_s": 4.2, "lifetime_ps": 140, "percent_of_heat": 2.2}, {"branch": 2, "at": "q = (1/11, 0, 0)", "equivalent_wavevectors": 4, "frequency_cm-1": 15, "speed_km_per_s": 2.7, "lifetime_ps": 180, "percent_of_heat": 2.2}], "heat_capacity_weighted_anharmonic_linewidth_percent_of_frequency": 1.8, "cubic_forces_at_classical_thermal_displacements_percent_of_harmonic": 24, "four_phonon_percent_of_heat_carrying_phonons_scattering": 18, "tunnelling_percent_of_conductivity": 2}, "structure": {"cell": {"a": 5.875, "c": 11.654}, "sites": [["In", "4a", 0, 0, 0], ["Ga", "4b", 0, 0, 0.5], ["As", "8d", 0.2757, 0.25, 0.125]], "relaxed_in": "r²SCAN+rVV10", "starting_structure": "a calculated one from the Alexandria database"}, "ground_state": {"method": "r²SCAN+rVV10", "program": "dft", "energy_above_hull_meV_per_atom": 8, "magnetic_order": "none"}, "notes_on_the_results": {"notes": ["The conductivity would be 23% higher without four-phonon scattering, and unchanged in the relaxation-time approximation.", "Our own correction for the longest sound waves, which phono3py's mesh samples poorly, gives 13% of the conductivity.", "A separate calculation of its harmonic spectrum, by frozen waves, found no imaginary mode at its own wavevectors.", "The remaining notes are on the crystal's structure and ground state.", "Only estimates put some other structures of this formula higher, so one may still be lower. They rest partly on a stored DFT result in the DFT code's r²SCAN, shifted by a fit to the scale of the DFT code's r²SCAN+rVV10, and partly on a structure that a learned potential relaxed, and DFT didn't.", "At its size, the gap in r²SCAN+rVV10 is typically 20 to 40% too narrow, by our tests, and can be under half the real one."]}, "run_times": {"this_property": ["Drawing of randomly displaced supercells: 1 s on 4 vCPUs (Intel Xeon).", "r²SCAN+rVV10 single point, 116 runs: from 9 s (32 atoms, 9 k-points) to 62 s (32 atoms, 12 k-points) on 16 vCPUs, summing to 29 min.", "r²SCAN+rVV10 single point, 28 runs (24 atoms): from 16 s (9 k-points) to 31 s (12 k-points) on 4 vCPUs (AMD EPYC), summing to 11 min.", "r²SCAN DFPT permittivity and Born charges with their ground state (8 atoms, 200 k-points, further k-points of its own for the field's response): 64 s on 16 vCPUs (AMD EPYC).", "phono3py and FourPhonon, phonon Boltzmann transport with three-phonon scattering and randomly sampled four-phonon processes, after a fit of force constants to given forces (8 atoms, 1,210 three-phonon q-points): 4.0 min on 16 vCPUs (Intel Xeon).", "Together these used 9.9 vCPU-hours."]}}